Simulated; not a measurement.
{"formula": "W3MoSe6S2", "space_group": "P3m1", "property": "Bader charges", "method": {"name": "r²SCAN+rVV10, with Bader's analysis of the density", "program": "our DFT code", "known_error": "In our tests on over 100 crystals, our DFT code's and VASP's mean charges of an element differed by 0.01 e in the median, and by about 0.3 e at most, in perchlorates, where our DFT code's match a calculation with all the electrons."}, "notes": ["Sites are numbered by element in the order of the structure's list, and are given only where an element's atoms differ by 0.05 e or more.", "A Bader charge is not an oxidation state: in a salt it's usually smaller, and in an alloy it also counts how the atoms share the space.", "Our own script averages the atoms' charges, and gives any maximum of the density on a bond between two like atoms of a non-metal or metalloid to those atoms.", "The values leave out spin–orbit coupling."], "caution": "The crystal's structure or ground state is in some doubt; see the notes after the results.", "structure": {"cell": {"a": 3.266, "c": 25.963}, "sites": [["W", "1a", 0, 0, 0], ["W", "1a", 0, 0, 0.5003], ["W", "1b", "1/3", "2/3", 0.2459], ["Mo", "1b", "1/3", "2/3", 0.7543], ["Se", "1a", 0, 0, 0.1813], ["Se", "1a", 0, 0, 0.3105], ["Se", "1a", 0, 0, 0.69], ["Se", "1a", 0, 0, 0.8187], ["Se", "1b", "1/3", "2/3", 0.4357], ["Se", "1b", "1/3", "2/3", 0.565], ["S", "1b", "1/3", "2/3", 0.059], ["S", "1b", "1/3", "2/3", 0.941]], "relaxed_in": "r²SCAN+rVV10", "starting_structure": "a calculated one from the Alexandria database"}, "values": {"mean_charges_e": {"W": 1.27, "Mo": 1.05, "Se": -0.56, "S": -0.75}, "charges_of_unlike_sites_e": {"W1": 1.49, "W2": 1.16, "W3": 1.16, "Se1": -0.57, "Se2": -0.58, "Se3": -0.52, "Se4": -0.52, "Se5": -0.58, "Se6": -0.58}, "mean_basin_volumes_Å3": {"W": 13.8, "Mo": 13.6, "Se": 23.5, "S": 21.8}}, "ground_state": {"method": "r²SCAN+rVV10", "program": "our DFT code", "energy_above_hull_meV_per_atom": 12, "magnetic_order": "none"}, "notes_on_the_results": {"notes": ["The remaining notes are on the crystal's structure and ground state.", "At its size, the gap in r²SCAN+rVV10 is typically 20 to 40% too narrow, by our tests, and can be under half the real one."]}, "run_times": {"this_property": ["Our DFT code, r²SCAN+rVV10 single point with Bader charges (12 atoms, 225 k-points): 63 s on 4 vCPUs (AMD EPYC)."]}}